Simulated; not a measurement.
{"material": "amorphous Si₀.₉Ta₀.₁O₁.₇₆N₀.₂ on InAs", "family": "amorphous insulators on silicon, germanium and other cubic channels", "design": {"channel": "InAs", "host": "Si", "guest": "Ta", "share": 0.1, "nitrogen": 0.1}, "what": "one periodic stack of amorphous Si₀.₉Ta₀.₁O₁.₇₆N₀.₂ and InAs(001), with two interfaces", "formula": "In48Ta6As40N12O113Si52", "method": "A stack is periodic, with two abrupt interfaces on InAs(001), and has no native oxide, interlayer, hydrogen or fixed charge. Both of the channel's faces end in In. The insulator has just enough extra anions to take the electrons of the faces' cut bonds. The insulator was melted and quenched between the faces by the learned potential PET-MAD, with every mass set to 25 u, under restraints that keep the channel whole, its back bonds free of anions, the anions apart and the film unpolarised. Then r²SCAN relaxed it for up to about eight steps at one k-point, with the channel's inner planes held, and lined up the two sides by the potentials at their atoms. The insulator's edges are medians over 6 cells of the glass alone, which PET-MAD quenched and r²SCAN relaxed. They are from PBE0 with 1/ε∞ of exact exchange, in one snapshot of PET-MAD's zero-point and 300 K vibrations. The channel's edges are HSE06's at r²SCAN's lattice, with the valence edge raised as spin–orbit coupling raises r²SCAN's. The code is our DFT code, but for the channel's lattice and spin–orbit shift and the glass's ε∞, which are VASP's.", "check_against_measurements": {"summary": "This method failed its check, against internal photoemission from one group on 12 channels and photoemission from seven groups on silicon. Between channels, a change in the insulator's conduction edge over the channel's valence edge was 0.68 eV off (root mean square), where 0.5 was allowed and predicting no change gives 0.70. A change of insulator was 0.69 eV off for electrons, against 0.64, and 0.87 for holes, against 0.92. Without silica, both were about twice as far off as predicting no change. Against internal photoemission, the conduction edges of insulators other than silica lay 0.5 eV too low on silicon, on average, and 0.5 eV too high on germanium. Barriers for holes were 0.7 eV too high on average, and Al₂O₃'s and HfO₂'s on silicon 0.9 to 2.3 eV too high. Nine of the alloy channels weren't compared, SiGe among them. The channel's gap, which the barrier for electrons subtracts, is unchecked, as are the density, the permittivity and the bonds.", "properties": {}}, "caveats": ["The potential feels no long-range field, and it sets where the ions near the interface end up, and so the interface's dipole. Melting eight pairs again in r²SCAN moved their mean barriers by up to 0.7 eV, and the standard errors leave that out.", "A stack has a gap if r²SCAN gives it over 0.3 eV at its one k-point. The others are averaged in, and the mean is unsound if they are the majority.", "By our own rule, a cell is partly crystallised if its cations' strongest Bragg peak is over half a perfect crystal's. Glassy ones have 0.15 to 0.4 of it, and some lie between.", "The hybrid's gaps of these glasses can miss those of real films by about 2 eV either way. Silica's is 9.9 eV against a measured 8.9 (Afanas'ev and Stesmans, 2000)."], "this_stack": {"electron_barrier_ev": null, "hole_barrier_ev": null, "r2scan_gap_at_one_k_point_ev": 0.12}, "mean_of_all_stacks": {"electron_barrier_ev": null, "hole_barrier_ev": null, "percent_with_a_gap": 30.0}, "partly_crystallised": false, "strongest_bragg_peak_of_the_cations": 0.23, "mean_atom_of_the_channel_faces": {"bonds_to_insulator_anions": 2.188, "bonds_to_insulator_cations": 0.25, "bonds_along_the_face": 0.0, "share_with_under_four_bonds": 0.125}, "largest_force_left_ev_angstrom": 0.657, "quench_ps": 13.8, "structure_from_learned_potential": {"lattice_angstrom": [[12.219, 0.0, 0.0], [0.0, 12.219, 0.0], [0.0, 0.0, 33.988]], "sites_fractional": [["In", 0.9364, 0.9834, 0.442], ["In", 0.2598, 0.2349, 0.4503], ["In", 0.9702, 0.474, 0.4399], ["In", 0.2289, 0.7631, 0.4393], ["In", 0.4742, 0.9696, 0.4592], ["In", 0.7672, 0.2764, 0.4496], ["In", 0.5133, 0.5353, 0.4408], ["In", 0.748, 0.7405, 0.4566], ["As", 0.1318, 0.3658, 0.4053], ["As", 0.3792, 0.1055, 0.4071], ["As", 0.0959, 0.883, 0.4004], ["As", 0.3638, 0.6353, 0.4008], ["As", 0.6174, 0.3735, 0.4024], ["As", 0.8539, 0.1344, 0.3997], ["As", 0.6169, 0.8648, 0.4107], ["As", 0.8557, 0.6205, 0.4022], ["In", 0.0031, 0.2488, 0.3589], ["In", 0.2459, 0.9985, 0.3592], ["In", 0.9891, 0.7399, 0.3577], ["In", 0.2455, 0.4932, 0.3585], ["In", 0.4934, 0.2414, 0.3598], ["In", 0.7359, 0.9887, 0.3591], ["In", 0.503, 0.7531, 0.3582], ["In", 0.7394, 0.4922, 0.3565], ["As", 0.125, 0.125, 0.3146], ["As", 0.375, 0.375, 0.3146], ["As", 0.125, 0.625, 0.3146], ["As", 0.375, 0.875, 0.3146], ["As", 0.625, 0.125, 0.3146], ["As", 0.875, 0.375, 0.3146], ["As", 0.625, 0.625, 0.3146], ["As", 0.875, 0.875, 0.3146], ["In", 0.0, 0.0, 0.2696], ["In", 0.25, 0.25, 0.2696], ["In", 0.0, 0.5, 0.2696], ["In", 0.25, 0.75, 0.2696], ["In", 0.5, 0.0, 0.2696], ["In", 0.75, 0.25, 0.2696], ["In", 0.5, 0.5, 0.2696], ["In", 0.75, 0.75, 0.2696], ["As", 0.125, 0.375, 0.2247], ["As", 0.375, 0.125, 0.2247], ["As", 0.125, 0.875, 0.2247], ["As", 0.375, 0.625, 0.2247], ["As", 0.625, 0.375, 0.2247], ["As", 0.875, 0.125, 0.2247], ["As", 0.625, 0.875, 0.2247], ["As", 0.875, 0.625, 0.2247], ["In", 0.0, 0.25, 0.1798], ["In", 0.25, 0.0, 0.1798], ["In", 0.0, 0.75, 0.1798], ["In", 0.25, 0.5, 0.1798], ["In", 0.5, 0.25, 0.1798], ["In", 0.75, 0.0, 0.1798], ["In", 0.5, 0.75, 0.1798], ["In", 0.75, 0.5, 0.1798], ["As", 0.125, 0.125, 0.1348], ["As", 0.375, 0.375, 0.1348], ["As", 0.125, 0.625, 0.1348], ["As", 0.375, 0.875, 0.1348], ["As", 0.625, 0.125, 0.1348], ["As", 0.875, 0.375, 0.1348], ["As", 0.625, 0.625, 0.1348], ["As", 0.875, 0.875, 0.1348], ["In", 0.0008, 0.0015, 0.0925], ["In", 0.2374, 0.2625, 0.0924], ["In", 0.9849, 0.5147, 0.0926], ["In", 0.2435, 0.76, 0.091], ["In", 0.5088, 0.9981, 0.0911], ["In", 0.7418, 0.2575, 0.0887], ["In", 0.4937, 0.5083, 0.0937], ["In", 0.7407, 0.7598, 0.0873], ["As", 0.1147, 0.3992, 0.0503], ["As", 0.3718, 0.1262, 0.0551], ["As", 0.1315, 0.8957, 0.0442], ["As", 0.3839, 0.6449, 0.0511], ["As", 0.6221, 0.3995, 0.0463], ["As", 0.8857, 0.1312, 0.0482], ["As", 0.6418, 0.9051, 0.038], ["As", 0.8652, 0.6302, 0.043], ["In", 0.0322, 0.2405, 0.009], ["In", 0.2511, 0.034, 0.0016], ["In", 0.9987, 0.7648, 0.0074], ["In", 0.24, 0.5368, 0.0119], ["In", 0.4537, 0.2955, 0.0226], ["In", 0.8093, 0.0109, 0.9912], ["In", 0.5107, 0.7658, 0.005], ["In", 0.7626, 0.4961, 0.9943], ["Ta", 0.201, 0.9385, 0.8164], ["O", 0.3583, 0.2396, 0.9388], ["O", 0.2321, 0.6157, 0.698], ["O", 0.1102, 0.3733, 0.5146], ["O", 0.7967, 0.3283, 0.9894], ["Si", 0.8098, 0.5878, 0.7448], ["O", 0.3841, 0.3162, 0.4789], ["O", 0.9805, 0.7639, 0.5197], ["O", 0.0606, 0.189, 0.8942], ["Si", 0.323, 0.5443, 0.7216], ["Ta", 0.2397, 0.0759, 0.7196], ["Si", 0.462, 0.378, 0.5076], ["O", 0.738, 0.6965, 0.5871], ["Si", 0.0405, 0.7527, 0.6373], ["O", 0.2771, 0.8652, 0.5552], ["O", 0.7404, 0.1973, 0.5001], ["Si", 0.4389, 0.2508, 0.7318], ["N", 0.5778, 0.9881, 0.5072], ["O", 0.789, 0.3241, 0.9094], ["O", 0.7094, 0.1113, 0.7871], ["N", 0.3854, 0.0608, 0.5488], ["O", 0.9278, 0.2066, 0.6785], ["O", 0.5937, 0.1517, 0.5594], ["Si", 0.0497, 0.9742, 0.5943], ["O", 0.9665, 0.2899, 0.95], ["Si", 0.8411, 0.8661, 0.8448], ["O", 0.7162, 0.852, 0.8601], ["Si", 0.2849, 0.9933, 0.5693], ["Si", 0.9173, 0.7825, 0.7133], ["Si", 0.4033, 0.4055, 0.5906], ["N", 0.8296, 0.4754, 0.7138], ["Si", 0.386, 0.6396, 0.9378], ["O", 0.2805, 0.8887, 0.8651], ["O", 0.9938, 0.5733, 0.835], ["O", 0.0338, 0.6058, 0.4684], ["Si", 0.1491, 0.5655, 0.6661], ["O", 0.9171, 0.8868, 0.9649], ["O", 0.4948, 0.5648, 0.9458], ["O", 0.0681, 0.5822, 0.5431], ["Si", 0.9689, 0.4866, 0.7221], ["Si", 0.4994, 0.4194, 0.6732], ["N", 0.1791, 0.1823, 0.9851], ["Si", 0.0768, 0.4827, 0.8526], ["O", 0.7354, 0.5686, 0.7825], ["O", 0.5506, 0.4908, 0.8114], ["O", 0.2731, 0.5757, 0.9518], ["Ta", 0.0211, 0.6961, 0.7982], ["O", 0.2974, 0.3327, 0.6025], ["Si", 0.6145, 0.7705, 0.8668], ["O", 0.1022, 0.4238, 0.5917], ["O", 0.1873, 0.0159, 0.7679], ["O", 0.3429, 0.865, 0.4766], ["O", 0.5897, 0.3856, 0.4924], ["Si", 0.6284, 0.7395, 0.5662], ["O", 0.6468, 0.5942, 0.4809], ["O", 0.7603, 0.0668, 0.6796], ["Si", 0.5182, 0.0403, 0.5508], ["Si", 0.7462, 0.9407, 0.6938], ["N", 0.7114, 0.5213, 0.9355], ["O", 0.8814, 0.5274, 0.5921], ["O", 0.3553, 0.4152, 0.8884], ["O", 0.6285, 0.6701, 0.8369], ["N", 0.5467, 0.823, 0.5932], ["Si", 0.6637, 0.5516, 0.8223], ["O", 0.8658, 0.8855, 0.6904], ["O", 0.3232, 0.1942, 0.7428], ["O", 0.0477, 0.7688, 0.9214], ["Si", 0.1226, 0.0743, 0.8916], ["O", 0.4611, 0.3004, 0.6885], ["Si", 0.984, 0.8861, 0.9219], ["O", 0.6241, 0.4528, 0.6858], ["Si", 0.7914, 0.0162, 0.7716], ["Si", 0.2992, 0.6301, 0.795], ["N", 0.1698, 0.5506, 0.8818], ["O", 0.9502, 0.305, 0.4667], ["O", 0.7501, 0.2384, 0.7248], ["O", 0.2062, 0.4499, 0.6552], ["O", 0.371, 0.6359, 0.8903], ["O", 0.372, 0.5305, 0.5765], ["O", 0.0849, 0.8665, 0.6197], ["Ta", 0.1122, 0.6263, 0.932], ["O", 0.7683, 0.5927, 0.6519], ["O", 0.7855, 0.2392, 0.5729], ["O", 0.4017, 0.7558, 0.9588], ["O", 0.5606, 0.6267, 0.558], ["O", 0.3392, 0.7361, 0.8178], ["O", 0.7717, 0.3852, 0.6357], ["Si", 0.1806, 0.3601, 0.6218], ["Si", 0.3836, 0.8476, 0.8381], ["O", 0.2563, 0.9344, 0.6948], ["O", 0.898, 0.7561, 0.829], ["O", 0.3736, 0.6213, 0.7557], ["Si", 0.071, 0.6711, 0.5064], ["O", 0.0239, 0.9793, 0.4986], ["O", 0.1786, 0.1304, 0.4876], ["O", 0.6593, 0.8824, 0.6653], ["O", 0.3594, 0.938, 0.8034], ["O", 0.9478, 0.9326, 0.5664], ["O", 0.6154, 0.7216, 0.9111], ["O", 0.4608, 0.3471, 0.5535], ["Ta", 0.456, 0.2987, 0.8867], ["O", 0.1163, 0.8112, 0.8147], ["O", 0.1264, 0.6636, 0.9892], ["Si", 0.5594, 0.8983, 0.6345], ["O", 0.1106, 0.2577, 0.6373], ["O", 0.0496, 0.4123, 0.748], ["Si", 0.7188, 0.1534, 0.5432], ["Si", 0.5301, 0.3682, 0.7972], ["O", 0.1664, 0.3502, 0.935], ["Si", 0.3045, 0.5323, 0.8712], ["O", 0.0047, 0.1768, 0.5293], ["Si", 0.0985, 0.0823, 0.5194], ["O", 0.373, 0.0226, 0.9583], ["O", 0.476, 0.2963, 0.8332], ["O", 0.3302, 0.5287, 0.8246], ["O", 0.8075, 0.7038, 0.722], ["Si", 0.1522, 0.4674, 0.7734], ["O", 0.5848, 0.3606, 0.9023], ["O", 0.2571, 0.4449, 0.7448], ["O", 0.762, 0.0254, 0.5455], ["O", 0.9071, 0.9064, 0.8841], ["O", 0.1122, 0.124, 0.6956], ["O", 0.0733, 0.9858, 0.9227], ["N", 0.1918, 0.7292, 0.4985], ["O", 0.0123, 0.0654, 0.627], ["O", 0.0, 0.5425, 0.9411], ["Si", 0.6628, 0.2088, 0.7596], ["Si", 0.0619, 0.4545, 0.549], ["O", 0.4359, 0.5132, 0.5045], ["O", 0.1281, 0.6532, 0.6315], ["N", 0.1606, 0.6095, 0.7834], ["O", 0.2503, 0.0969, 0.899], ["O", 0.0176, 0.7495, 0.6845], ["Si", 0.04, 0.1618, 0.6577], ["O", 0.6775, 0.8052, 0.5281], ["O", 0.3944, 0.7116, 0.5278], ["Si", 0.749, 0.4729, 0.6715], ["O", 0.8425, 0.9571, 0.8097], ["O", 0.5433, 0.1734, 0.7431], ["O", 0.8065, 0.1355, 0.9503], ["O", 0.7209, 0.938, 0.7414], ["N", 0.8261, 0.8956, 0.4881], ["N", 0.146, 0.0325, 0.563], ["O", 0.3179, 0.3702, 0.9941], ["Si", 0.3404, 0.9774, 0.6599], ["Si", 0.4386, 0.5983, 0.5426], ["Si", 0.7078, 0.4256, 0.9004], ["O", 0.4501, 0.3584, 0.7606], ["Si", 0.8345, 0.1503, 0.7056], ["O", 0.462, 0.1396, 0.893], ["O", 0.453, 0.909, 0.6618], ["O", 0.3536, 0.0992, 0.6788], ["Si", 0.6178, 0.6205, 0.9426], ["Si", 0.8291, 0.6363, 0.6122], ["O", 0.7073, 0.4602, 0.5473], ["Ta", 0.8049, 0.3912, 0.5808], ["O", 0.4904, 0.4168, 0.626], ["Si", 0.9403, 0.8887, 0.5212], ["O", 0.8817, 0.0792, 0.7434], ["O", 0.9423, 0.5833, 0.7575], ["Si", 0.705, 0.9355, 0.5156], ["O", 0.7217, 0.4782, 0.8565], ["O", 0.9397, 0.382, 0.5445], ["Si", 0.3626, 0.1053, 0.9228], ["O", 0.5021, 0.8364, 0.8579], ["O", 0.0155, 0.3914, 0.8798], ["O", 0.2873, 0.9817, 0.6174], ["O", 0.6485, 0.3157, 0.7873], ["Si", 0.25, 0.2859, 0.9647], ["N", 0.5707, 0.9572, 0.5901], ["O", 0.6433, 0.6681, 0.9863], ["O", 0.0294, 0.5294, 0.6835], ["O", 0.1368, 0.4127, 0.8169], ["Si", 0.8301, 0.2648, 0.9498], ["Si", 0.9988, 0.2957, 0.5096], ["O", 0.9748, 0.7934, 0.7557], ["Si", 0.6889, 0.4761, 0.4987], ["O", 0.4193, 0.509, 0.6924], ["Si", 0.0539, 0.3086, 0.9134], ["Si", 0.2998, 0.7981, 0.516], ["O", 0.7955, 0.4377, 0.4758], ["O", 0.1129, 0.0327, 0.8466], ["O", 0.9243, 0.7243, 0.6178]]}, "structure_after_r2scan": {"lattice_angstrom": [[12.219, 0.0, 0.0], [0.0, 12.219, 0.0], [0.0, 0.0, 33.988]], "sites_fractional": [["In", 0.9485, 0.9782, 0.4425], ["In", 0.2666, 0.2325, 0.4481], ["In", 0.9678, 0.4646, 0.4426], ["In", 0.2336, 0.7471, 0.4342], ["In", 0.4492, 0.9735, 0.4736], ["In", 0.7713, 0.2624, 0.4473], ["In", 0.5239, 0.5268, 0.4394], ["In", 0.7574, 0.731, 0.4532], ["As", 0.1358, 0.3678, 0.407], ["As", 0.387, 0.0954, 0.409], ["As", 0.1023, 0.8784, 0.3998], ["As", 0.376, 0.6272, 0.3983], ["As", 0.6232, 0.3663, 0.4009], ["As", 0.8634, 0.1256, 0.3982], ["As", 0.62, 0.8677, 0.4133], ["As", 0.8679, 0.6138, 0.4005], ["In", 0.0075, 0.2522, 0.3594], ["In", 0.2492, 0.0002, 0.3597], ["In", 0.9908, 0.7408, 0.3565], ["In", 0.2462, 0.4929, 0.3581], ["In", 0.4914, 0.2383, 0.36], ["In", 0.7341, 0.9843, 0.36], ["In", 0.5111, 0.759, 0.359], ["In", 0.7416, 0.4934, 0.3562], ["As", 0.125, 0.125, 0.3146], ["As", 0.375, 0.375, 0.3146], ["As", 0.125, 0.625, 0.3146], ["As", 0.375, 0.875, 0.3146], ["As", 0.625, 0.125, 0.3146], ["As", 0.875, 0.375, 0.3146], ["As", 0.625, 0.625, 0.3146], ["As", 0.875, 0.875, 0.3146], ["In", 0.0, 0.0, 0.2696], ["In", 0.25, 0.25, 0.2696], ["In", 0.0, 0.5, 0.2696], ["In", 0.25, 0.75, 0.2696], ["In", 0.5, 0.0, 0.2696], ["In", 0.75, 0.25, 0.2696], ["In", 0.5, 0.5, 0.2696], ["In", 0.75, 0.75, 0.2696], ["As", 0.125, 0.375, 0.2247], ["As", 0.375, 0.125, 0.2247], ["As", 0.125, 0.875, 0.2247], ["As", 0.375, 0.625, 0.2247], ["As", 0.625, 0.375, 0.2247], ["As", 0.875, 0.125, 0.2247], ["As", 0.625, 0.875, 0.2247], ["As", 0.875, 0.625, 0.2247], ["In", 0.0, 0.25, 0.1798], ["In", 0.25, 0.0, 0.1798], ["In", 0.0, 0.75, 0.1798], ["In", 0.25, 0.5, 0.1798], ["In", 0.5, 0.25, 0.1798], ["In", 0.75, 0.0, 0.1798], ["In", 0.5, 0.75, 0.1798], ["In", 0.75, 0.5, 0.1798], ["As", 0.125, 0.125, 0.1348], ["As", 0.375, 0.375, 0.1348], ["As", 0.125, 0.625, 0.1348], ["As", 0.375, 0.875, 0.1348], ["As", 0.625, 0.125, 0.1348], ["As", 0.875, 0.375, 0.1348], ["As", 0.625, 0.625, 0.1348], ["As", 0.875, 0.875, 0.1348], ["In", 0.9997, 0.0022, 0.0893], ["In", 0.2353, 0.2648, 0.0926], ["In", 0.9904, 0.5091, 0.0909], ["In", 0.2493, 0.7543, 0.0903], ["In", 0.5125, 0.9895, 0.092], ["In", 0.7566, 0.2453, 0.0862], ["In", 0.5028, 0.5003, 0.0917], ["In", 0.7402, 0.7581, 0.0872], ["As", 0.1186, 0.3936, 0.0464], ["As", 0.3722, 0.1231, 0.0589], ["As", 0.1397, 0.8905, 0.0434], ["As", 0.3887, 0.6368, 0.0497], ["As", 0.6349, 0.3905, 0.0438], ["As", 0.881, 0.1156, 0.0401], ["As", 0.6425, 0.9033, 0.0401], ["As", 0.8726, 0.6312, 0.0426], ["In", 0.0408, 0.2256, 0.0069], ["In", 0.2649, 0.0304, 0.0018], ["In", 0.0111, 0.7578, 0.0044], ["In", 0.2496, 0.5284, 0.0083], ["In", 0.4639, 0.2832, 0.0245], ["In", 0.7938, 0.9937, 0.9721], ["In", 0.5187, 0.7604, 0.0058], ["In", 0.7775, 0.4951, 0.9929], ["Ta", 0.2229, 0.9231, 0.8165], ["O", 0.3678, 0.2361, 0.9347], ["O", 0.2548, 0.6027, 0.6938], ["O", 0.1216, 0.3633, 0.5108], ["O", 0.818, 0.3311, 0.9841], ["Si", 0.8312, 0.5773, 0.7416], ["O", 0.4002, 0.3079, 0.4743], ["O", 0.0088, 0.7599, 0.5261], ["O", 0.1078, 0.1837, 0.8929], ["Si", 0.3439, 0.5277, 0.7174], ["Ta", 0.2645, 0.0432, 0.7164], ["Si", 0.4757, 0.3665, 0.5048], ["O", 0.7613, 0.6689, 0.581], ["Si", 0.0574, 0.7418, 0.6352], ["O", 0.2576, 0.8417, 0.5477], ["O", 0.7401, 0.1829, 0.4976], ["Si", 0.4621, 0.2276, 0.731], ["N", 0.5988, 0.9685, 0.5049], ["O", 0.816, 0.3333, 0.9044], ["O", 0.7343, 0.0956, 0.7862], ["N", 0.4044, 0.0099, 0.5371], ["O", 0.9543, 0.197, 0.6799], ["O", 0.6007, 0.1305, 0.5581], ["Si", 0.0681, 0.9685, 0.5939], ["O", 0.9875, 0.2808, 0.9452], ["Si", 0.866, 0.8503, 0.8424], ["O", 0.7401, 0.8402, 0.8567], ["Si", 0.2981, 0.9617, 0.5636], ["Si", 0.9397, 0.7711, 0.7115], ["Si", 0.4245, 0.3837, 0.5891], ["N", 0.8511, 0.4644, 0.7104], ["Si", 0.4023, 0.6364, 0.9355], ["O", 0.2976, 0.8568, 0.8622], ["O", 0.0167, 0.5533, 0.8289], ["O", 0.9918, 0.5925, 0.4799], ["Si", 0.1695, 0.5559, 0.6623], ["O", 0.9534, 0.8602, 0.9579], ["O", 0.5111, 0.5613, 0.9425], ["O", 0.0912, 0.5646, 0.5458], ["Si", 0.9904, 0.4756, 0.7191], ["Si", 0.5197, 0.3962, 0.6712], ["N", 0.1915, 0.1751, 0.9811], ["Si", 0.1016, 0.4676, 0.8487], ["O", 0.7541, 0.5601, 0.7785], ["O", 0.5711, 0.4791, 0.8058], ["O", 0.2911, 0.5694, 0.9486], ["Ta", 0.0426, 0.6832, 0.7962], ["O", 0.3177, 0.3114, 0.6005], ["Si", 0.6362, 0.7615, 0.8636], ["O", 0.1153, 0.3855, 0.5885], ["O", 0.2142, 0.9761, 0.7631], ["O", 0.3464, 0.8327, 0.4742], ["O", 0.6033, 0.3765, 0.4902], ["Si", 0.6519, 0.7202, 0.5628], ["O", 0.6616, 0.5829, 0.4783], ["O", 0.7873, 0.0572, 0.678], ["Si", 0.5386, 0.0118, 0.549], ["Si", 0.7725, 0.9308, 0.6918], ["N", 0.7292, 0.5238, 0.9337], ["O", 0.9044, 0.5081, 0.5911], ["O", 0.3804, 0.4132, 0.8857], ["O", 0.6434, 0.6641, 0.8317], ["N", 0.5732, 0.802, 0.5915], ["Si", 0.6804, 0.5449, 0.8183], ["O", 0.8915, 0.8747, 0.6877], ["O", 0.3491, 0.1621, 0.7387], ["O", 0.0872, 0.7586, 0.9093], ["Si", 0.1576, 0.0638, 0.8899], ["O", 0.4813, 0.2784, 0.6875], ["Si", 0.0176, 0.8702, 0.9164], ["O", 0.6429, 0.4342, 0.6836], ["Si", 0.8166, 0.0017, 0.7703], ["Si", 0.324, 0.6224, 0.7902], ["N", 0.192, 0.5392, 0.8769], ["O", 0.9592, 0.2876, 0.4651], ["O", 0.7736, 0.226, 0.7248], ["O", 0.2285, 0.4448, 0.6478], ["O", 0.3885, 0.6354, 0.8874], ["O", 0.3941, 0.5102, 0.5772], ["O", 0.0995, 0.8579, 0.6183], ["Ta", 0.1298, 0.6163, 0.9267], ["O", 0.7808, 0.5759, 0.6483], ["O", 0.793, 0.2267, 0.5696], ["O", 0.4179, 0.752, 0.9565], ["O", 0.5762, 0.6135, 0.5531], ["O", 0.3677, 0.7371, 0.8067], ["O", 0.7911, 0.3677, 0.634], ["Si", 0.2021, 0.3423, 0.6204], ["Si", 0.4071, 0.8375, 0.8354], ["O", 0.2743, 0.9048, 0.688], ["O", 0.9159, 0.737, 0.826], ["O", 0.3979, 0.6028, 0.7509], ["Si", 0.0739, 0.6526, 0.509], ["O", 0.0489, 0.968, 0.4977], ["O", 0.2012, 0.1212, 0.4876], ["O", 0.6856, 0.872, 0.6632], ["O", 0.3828, 0.9429, 0.807], ["O", 0.9649, 0.9348, 0.5657], ["O", 0.6331, 0.7152, 0.9076], ["O", 0.4747, 0.3283, 0.55], ["Ta", 0.4795, 0.2951, 0.8879], ["O", 0.1334, 0.7966, 0.8142], ["O", 0.1329, 0.6501, 0.9839], ["Si", 0.5837, 0.8758, 0.6333], ["O", 0.1416, 0.244, 0.6424], ["O", 0.0714, 0.4019, 0.7448], ["Si", 0.7257, 0.1385, 0.541], ["Si", 0.5489, 0.3528, 0.7966], ["O", 0.1838, 0.3535, 0.9352], ["Si", 0.3277, 0.5281, 0.8686], ["O", 0.0228, 0.1644, 0.5277], ["Si", 0.1193, 0.0725, 0.519], ["O", 0.3993, 0.0276, 0.9618], ["O", 0.4964, 0.2867, 0.8338], ["O", 0.3565, 0.5283, 0.822], ["O", 0.8291, 0.6925, 0.718], ["Si", 0.1756, 0.4564, 0.7699], ["O", 0.6081, 0.3612, 0.9007], ["O", 0.277, 0.4291, 0.7399], ["O", 0.7765, 0.0141, 0.5437], ["O", 0.9371, 0.8936, 0.8793], ["O", 0.1345, 0.0955, 0.6954], ["O", 0.1011, 0.9751, 0.9185], ["N", 0.1965, 0.6898, 0.4913], ["O", 0.0333, 0.061, 0.6261], ["O", 0.0095, 0.5413, 0.9302], ["Si", 0.6861, 0.1934, 0.7594], ["Si", 0.0761, 0.4366, 0.5483], ["O", 0.4466, 0.501, 0.5036], ["O", 0.1465, 0.6445, 0.6279], ["N", 0.1855, 0.5986, 0.7787], ["O", 0.2882, 0.0692, 0.8959], ["O", 0.0384, 0.7354, 0.6823], ["Si", 0.0649, 0.1485, 0.6597], ["O", 0.7003, 0.7891, 0.5254], ["O", 0.3935, 0.6928, 0.5313], ["Si", 0.7675, 0.4564, 0.6694], ["O", 0.8698, 0.9394, 0.8066], ["O", 0.5698, 0.1541, 0.7411], ["O", 0.8208, 0.1417, 0.9416], ["O", 0.7461, 0.9259, 0.7391], ["N", 0.8504, 0.8863, 0.4882], ["N", 0.168, 0.0248, 0.563], ["O", 0.3352, 0.3617, 0.9929], ["Si", 0.3631, 0.9467, 0.6551], ["Si", 0.4513, 0.5825, 0.5427], ["Si", 0.729, 0.4296, 0.8982], ["O", 0.468, 0.3341, 0.7601], ["Si", 0.8589, 0.1393, 0.7057], ["O", 0.4938, 0.1372, 0.8965], ["O", 0.4762, 0.8793, 0.66], ["O", 0.3743, 0.0687, 0.6734], ["Si", 0.6328, 0.6196, 0.9414], ["Si", 0.8493, 0.6176, 0.61], ["O", 0.7262, 0.4492, 0.545], ["Ta", 0.8202, 0.3761, 0.5788], ["O", 0.5144, 0.3882, 0.6236], ["Si", 0.9631, 0.882, 0.5217], ["O", 0.9067, 0.0657, 0.7423], ["O", 0.9641, 0.5733, 0.7534], ["Si", 0.7261, 0.9204, 0.5138], ["O", 0.7389, 0.478, 0.8535], ["O", 0.9525, 0.3668, 0.542], ["Si", 0.3897, 0.1006, 0.9238], ["O", 0.5255, 0.8297, 0.8546], ["O", 0.0411, 0.3751, 0.875], ["O", 0.3243, 0.9472, 0.6102], ["O", 0.6672, 0.2996, 0.7866], ["Si", 0.2643, 0.2812, 0.9638], ["N", 0.5909, 0.9358, 0.5887], ["O", 0.6533, 0.6693, 0.9846], ["O", 0.0512, 0.5146, 0.6797], ["O", 0.165, 0.3997, 0.8129], ["Si", 0.8503, 0.2673, 0.9444], ["Si", 0.0125, 0.2818, 0.5072], ["O", 0.9965, 0.782, 0.7536], ["Si", 0.7026, 0.4657, 0.4969], ["O", 0.4365, 0.4876, 0.6872], ["Si", 0.0797, 0.3013, 0.9113], ["Si", 0.2964, 0.7651, 0.5124], ["O", 0.8065, 0.4238, 0.4728], ["O", 0.1417, 0.0269, 0.8439], ["O", 0.9407, 0.7098, 0.6161]]}, "definitions": "The barrier for holes is the channel's valence edge less the insulator's, and that for electrons is the insulator's conduction edge less the channel's. By our own rule, the glass's valence edge passes over one filled level for every 20 anions, which in oxides usually puts it 0.2 to 0.7 eV under the highest, and with nitrogen can put it further. Its conduction edge passes over up to as many empty levels that are spread over fewer than ten atoms.", "notes_on_the_results": {"why_null": "Most of this design's stacks have no gap, so charge can cross their interfaces and pin the line-up. The mean barriers are left null, as are those of each stack with no gap."}, "run_times": ["r²SCAN and HSE06 on the channel's crystal in our DFT code (8 atoms): 52 s on 16 vCPUs (AMD EPYC).", "melt, quench and vibrations of the glass with PET-MAD, 6 runs (115 atoms): 2,370 to 4,252 s each on 4 vCPUs (AMD EPYC).", "r²SCAN relaxation of the glass in our DFT code, 6 runs (115 atoms): 132 to 365 s each on 16 vCPUs (AMD EPYC, Intel Xeon).", "levels of the glass in our DFT code, once with HSE06 and twice with dielectric-dependent PBE0, 6 runs (115 atoms): 312 to 806 s each on 16 vCPUs (AMD EPYC, Intel Xeon).", "melt and quench of the insulator on the channel with PET-MAD, 10 runs (271 atoms): 1,083 to 1,576 s each on 16 vCPUs (AMD EPYC).", "r²SCAN relaxation of the stack in our DFT code, 10 runs (271 atoms): 432 to 842 s each on 16 vCPUs (AMD EPYC, Intel Xeon)."]}